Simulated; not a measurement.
{"formula": "SiP2O7", "space_group": "P2_1/c", "property": "relaxed structure and formation energy", "method": {"name": "r²SCAN", "program": "dft", "known_error": "On oxides and halides in our tests, it missed measured formation enthalpies by 0.07 eV per atom and volumes by 1% on average. Its competing phases and elements may have used any of our builds. Put on one zero, their energies agreed within 0.13 meV per atom in nine of ten, but about one magnetic run in fifty ended in another state."}, "notes": ["A learned potential took the relaxation's first steps, and DFT finished it. No distortion of lower symmetry was looked for, except any that an order of spins or orbitals brings, so the crystal may be unstable against one.", "The hull is built from a list of measured and predicted phases of these elements, in the same method. Most of those were relaxed by a learned potential and then loosely by DFT, which in a few left the potential's cell as it was.", "A label such as P1 counts that element's sites, in the structure's order.", "The gap in r²SCAN is typically 20 to 30% too narrow, by our tests."], "caution": "Some of these results are doubtful; see the notes after them.", "structure": {"cell": {"a": 4.743, "b": 6.336, "c": 14.761, "beta": 90.08}, "sites": [["Si", "4e", 0.2501, 0.0827, 0.1352], ["P", "4e", 0.2544, 0.1912, 0.9274], ["P", "4e", 0.2616, 0.6057, 0.8316], ["O", "4e", 0.048, 0.7415, 0.3685], ["O", "4e", 0.0506, 0.634, 0.5913], ["O", "4e", 0.1631, 0.0071, 0.2472], ["O", "4e", 0.2879, 0.0634, 0.4107], ["O", "4e", 0.339, 0.1678, 0.0253], ["O", "4e", 0.4509, 0.2049, 0.6796], ["O", "4e", 0.4552, 0.0821, 0.863]], "relaxed_in": "r²SCAN", "before_relaxation": {"source": "a measured one from the Crystallography Open Database", "space_group": "P2_1/c", "cell": {"a": 4.73, "b": 6.33, "c": 14.71, "beta": 90.1}, "sites": [["Si", "4e", 0.2495, 0.0825, 0.1353], ["P", "4e", 0.2543, 0.192, 0.9275], ["P", "4e", 0.2619, 0.6063, 0.8316], ["O", "4e", 0.0493, 0.7404, 0.3689], ["O", "4e", 0.0498, 0.6357, 0.5916], ["O", "4e", 0.1613, 0.0084, 0.2475], ["O", "4e", 0.289, 0.0622, 0.4119], ["O", "4e", 0.3393, 0.1686, 0.0248], ["O", "4e", 0.4515, 0.2049, 0.6794], ["O", "4e", 0.4551, 0.0829, 0.8624]]}}, "values": {"formation_energy_eV_per_atom": -2.506, "energy_above_hull_meV_per_atom": 0, "cohesive_energy_eV_per_atom": 5.64, "band_gap_eV": 7.01, "gap_is_direct": false, "least_direct_gap_eV": 7.22, "density_g_per_cm3": 3.03, "volume_Å3_per_atom": 11.09, "magnetic_order": "none", "dimensions_of_bonding": 3, "is_polar": false, "nearest_neighbours_Å": {"P–O": 1.5, "Si–O": 1.74}, "neighbours": {"Si": "6 O at 1.74 to 1.79 Å [SiO₆ octahedron]", "P1 and P2": "4 O at 1.50 to 1.59 Å", "O1, O2, O3, O5, O6 and O7": "1 P at 1.50 to 1.52 Å and 1 Si at 1.74 to 1.79 Å (P–O–Si 139 to 156°)", "O4": "2 P at 1.58 and 1.59 Å (140° apart)"}, "lowest_mixture_of_other_formulas": [{"formula": "Si5O(PO4)6", "space_group": "R-3", "share_of_atoms": 0.72, "formation_energy_eV_per_atom": -2.603, "structure_is_from": "the Materials Project"}, {"formula": "P2O5", "space_group": "Pnma", "share_of_atoms": 0.28, "formation_energy_eV_per_atom": -2.118, "structure_is_from": "the Materials Project"}], "energy_above_that_mixture_meV_per_atom": -39}, "measured": ["Measured at an unlisted temperature: a = 4.730 Å, b = 6.330 Å, c = 14.710 Å and β = 90.10° (Bissert and Liebau, Acta Crystallographica B 26, 233, 1970; COD 2106256). The relaxed volume is 0.7% larger. In the measured cell, the relaxed fractional coordinates put every atom within 0.02 Å of its measured place.", "Measured on SiP2O7 (AIII, monoclinic, P21/c): density 3.046 g/cm³ (single crystal, X-ray density, X-ray diffraction).", "Measured: volume 11.01 Å³/atom (diffraction).", "Measured: volume 10.88 Å³/atom (diffraction)."], "notes_on_the_results": {"notes": ["Through its 6 O, Si shares corners with 6 P. Through its 4 O, each P shares corners with 3 Si and 1 P (P–O–P 140°).", "The formation energy is relative to diamond Si, black P (measured enthalpies usually start from red P or else from white P, which lies higher) and O₂ molecules.", "Another structure of this formula, one built by analogy with a form of GeP₂O₇, in space group P-1, lies 1 meV per atom below the crystal, which counts as a tie, and has nearly the same volume.", "No moments survive from a start with parallel spins.", "The band gap is indirect, from the zone-boundary point k = (0, 0.5, 0) to Γ. The least direct gap lies at Γ. Here k is in the reciprocal axes of the conventional cell."]}, "run_times": {"relaxation_and_ground_state": ["The learned potential PET-MAD, first guess at the structure, which DFT may not use (40 atoms): 13 s on 4 vCPUs (Intel Xeon).", "r²SCAN single point, 2 runs (40 atoms): 13 s (24 k-points, spin-polarised) and 14 s (84 k-points) on 16 vCPUs (AMD EPYC).", "r²SCAN relaxation (40 atoms, 24 k-points, 6 steps): 14 s on 16 vCPUs (AMD EPYC).", "r²SCAN single point with band energies, 2 runs (40 atoms, 24 k-points): 9 s (bands at 15 k-points) and 16 s (bands at 61 k-points) on 16 vCPUs (AMD EPYC).", "Together these used 18 vCPU-minutes."]}}